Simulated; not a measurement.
{"formula": "BiCd2InO6", "space_group": "R3", "property": "relaxed structure and formation energy", "method": {"name": "r²SCAN", "program": "our DFT code", "known_error": "On oxides and halides in our tests, it missed measured formation enthalpies by 0.07 eV per atom and volumes by 1% on average. Its competing phases and elements may have used any of our builds. Put on one zero, their energies agreed within 0.13 meV per atom in nine of ten, but about one magnetic run in fifty ended in another state."}, "notes": ["A learned potential took the relaxation's first steps, and DFT finished it. No distortion of lower symmetry was looked for, except any that an order of spins or orbitals brings, so the crystal may be unstable against one.", "The values with spin–orbit coupling rest on a further run, with no atom moved. All the others leave it out. In our tests on four compounds of Pb, formation energies lay 0.12 eV per atom below measured enthalpies on average without the coupling, and 0.03 below with it.", "The hull is built from a list of measured and predicted phases of these elements, in the same method. Most of those were relaxed by a learned potential and then loosely by DFT, which in a few left the potential's cell as it was.", "Without spin–orbit coupling, which lowers free atoms of Tl, Pb, Bi and Po, the cohesive energy is too high.", "A label such as Cd1 counts that element's sites, in the structure's order.", "The gap of an oxide of Zn, Cd, In or tetravalent Sn in r²SCAN is often half the real one."], "structure": {"cell": {"a": 5.609, "c": 14.997}, "sites": [["Bi", "3a", 0, 0, 0], ["Cd", "3a", 0, 0, 0.2136], ["Cd", "3a", 0, 0, 0.484], ["In", "3a", 0, 0, 0.6993], ["O", "9b", 0.0183, 0.3813, 0.2676], ["O", "9b", 0.0484, 0.6817, 0.7591]], "relaxed_in": "r²SCAN", "before_relaxation": {"source": "a calculated one, made by putting other elements into a structure from the Materials Project or the Crystallography Open Database and relaxing it with the learned potential PET-OMat", "space_group": "R3", "cell": {"a": 5.69, "c": 15.313}, "sites": [["Bi", "3a", 0, 0, 0], ["Cd", "3a", 0, 0, 0.2125], ["Cd", "3a", 0, 0, 0.4835], ["In", "3a", 0, 0, 0.6983], ["O", "9b", 0.0207, 0.3809, 0.2675], ["O", "9b", 0.048, 0.6828, 0.7589]]}}, "values": {"formation_energy_eV_per_atom": -1.327, "energy_above_hull_meV_per_atom": 0, "cohesive_energy_eV_per_atom": 3.71, "band_gap_eV": 0.71, "gap_is_direct": false, "least_direct_gap_eV": 0.75, "density_g_per_cm3": 7.86, "volume_Å3_per_atom": 13.62, "magnetic_order": "none", "formation_energy_with_spin_orbit_eV_per_atom": -1.279, "band_gap_with_spin_orbit_eV": 0.73, "least_direct_gap_with_spin_orbit_eV": 0.75, "dimensions_of_bonding": 3, "is_polar": true, "nearest_neighbours_Å": {"Bi–O": 2.1, "In–O": 2.13, "Cd–O": 2.23}, "neighbours": {"Bi": "6 O (3 at 2.10 and 3 at 2.15 Å) [BiO₆ octahedron, angles 83 to 100°]", "Cd1": "6 O (3 at 2.24 and 3 at 2.45 Å) [CdO₆ octahedron, angles 71 to 108°]", "Cd2": "6 O (3 at 2.23 and 3 at 2.44 Å) [CdO₆ octahedron, angles 74 to 106°]", "In": "6 O (3 at 2.13 and 3 at 2.24 Å) [InO₆ octahedron, angles 80 to 104°]", "O1": "1 Bi at 2.10 Å, 2 Cd at 2.24 and 2.44 Å and 1 In at 2.24 Å", "O2": "1 In at 2.13 Å, 1 Bi at 2.15 Å and 2 Cd at 2.23 and 2.45 Å"}, "shortest_distances_of_other_pairs_Å": {"Bi–Cd": 3.2, "Cd–In": 3.23, "Bi–In": 3.28, "Cd–Cd": 3.37}, "lowest_mixture_of_other_formulas": [{"formula": "Bi2Cd4O9", "space_group": "P-3c1", "share_of_atoms": 0.577, "formation_energy_eV_per_atom": -1.134, "structure_is_from": "Alexandria"}, {"formula": "CdIn2O4", "space_group": "Fd-3m", "share_of_atoms": 0.323, "formation_energy_eV_per_atom": -1.698, "structure_is_from": "the Materials Project"}, {"formula": "Bi3InO7", "space_group": "Ima2", "share_of_atoms": 0.085, "formation_energy_eV_per_atom": -1.325, "structure_is_from": "our own calculations"}, {"formula": "O2", "space_group": "C2/m", "share_of_atoms": 0.015, "formation_energy_eV_per_atom": -0.028, "structure_is_from": "the Materials Project"}], "energy_above_that_mixture_meV_per_atom": -11}, "notes_on_the_results": {"notes": ["Through its 6 O, Bi shares a face with 1 Cd, edges with 3 In, and corners with 9 Cd. Through its 6 O, Cd1 shares a face with 1 Bi, edges with 3 Cd, and corners with 3 Bi and 6 In. Through its 6 O, Cd2 shares a face with 1 In, edges with 3 Cd, and corners with 6 Bi and 3 In. Through its 6 O, In shares a face with 1 Cd, edges with 3 Bi, and corners with 9 Cd.", "The formation energy is relative to rhombohedral Bi, hcp Cd, tetragonal In and O₂ molecules.", "An estimate puts this formula's other structure higher. It rests on a stored DFT result in VASP's r²SCAN, shifted by a fit to the scale of our DFT code's r²SCAN. Only the shift depends on a structure that a learned potential relaxed. The nearest is in space group P2_1/c, and is estimated to lie about 15 meV per atom higher.", "The relaxed crystal is itself among the listed phases, one from our own calculations.", "No moments survive from a start with parallel spins.", "The band gap is indirect, from a point near k = (0.16, −0.09, 0.44) to Γ. At their nearest, the two edges' k-points lie 0.26 Å⁻¹ apart. The least direct gap lies at Γ. Here k is in the reciprocal axes of the conventional cell.", "Spin–orbit coupling changes the gap by at most a third, and on average narrows the direct gaps by under a third of the least one, so the bands are taken not to be inverted by it."]}, "run_times": {"relaxation_and_ground_state": ["The learned potential PET-MAD, first guess at the structure, which DFT may not use (10 atoms): 10 s on 4 vCPUs (AMD EPYC).", "Our DFT code, r²SCAN single point, 4 runs (10 atoms): from 9 s (98 k-points) to 23 s (4×4×4 k-mesh, spin-polarised) on 4 vCPUs (Intel Xeon), summing to 74 s.", "Our DFT code, r²SCAN relaxation (10 atoms, 5×5×5 k-mesh, 6 steps): 15 s on 4 vCPUs (Intel Xeon).", "Our DFT code, r²SCAN single point with band energies (10 atoms, 196 k-points, bands at 173 k-points): 7 s on 16 vCPUs (AMD EPYC).", "Our DFT code, r²SCAN single point with band energies, 2 runs (10 atoms, 196 k-points): 13 s (bands at 18 k-points) and 26 s (bands at 15 k-points) on 4 vCPUs.", "Our DFT code, r²SCAN+SOC single point with band energies, 2 runs (10 atoms, 98 k-points): 5 s (bands at 10 k-points) and 7 s (with a search for the band edges over many further k-points) on 16 vCPUs (AMD EPYC).", "Together these used 14 vCPU-minutes."]}}